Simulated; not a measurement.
{"material": "amorphous Al₂Ti₂O₇ on GaN", "family": "amorphous insulators on GaN and silicon carbide", "design": {"channel": "GaN", "host": "Ti", "guest": "Al", "share": 0.5, "nitrogen": 0}, "what": "one periodic stack of amorphous Al₂Ti₂O₇ and GaN(0001), with two interfaces", "formula": "Al22Ga120Ti22H18N120O86", "method": "Quenched from the melt with the learned potential PET-MAD, and partly relaxed in r²SCAN with the channel's inner planes held. The barriers use this stack's line-up, HSE06 edges for the channel, and dielectric-dependent PBE0 edges for the vibrating glass. The channel is two mirrored halves, whose backs are capped with hydrogen and face each other across a gap.", "check_against_measurements": {"summary": "Barriers for holes were compared with 18 photoemission values from three groups, mostly of simple oxides on GaN. A change of insulator within one group's values was 0.63 eV off, against 1.03 eV for predicting no change, but among the metal oxides alone it was hardly better than predicting no change. Barriers for electrons failed the same check (1.6 eV off, no better than no change), and oxynitrides, the interface's own dipole and the other properties are unchecked.", "properties": {"barrier for holes": {"bar": "missed, with an error in a change of 0.63 eV, where 0.5 was allowed and predicting no change gives 1.03", "least_change_taken_as_resolved": "0.65 eV"}}, "failed": {"barrier for electrons": "an error in a change of 1.63 eV, against a bar of 0.50 and 1.60 for predicting no change"}}, "known_limit": "Against 12 measured cases on GaN and SiC, ten of this method's conduction edges were within about 0.8 eV, as often high as low. MgO's was about 3 eV too low, and that of an oxide of Al and Ti 1.5 eV too high. So a change in the barrier for electrons between insulators was no better than predicting none.", "caveats": ["By our own rule, a cell is partly crystallised if its cations' strongest Bragg peak is over half a perfect crystal's. Glassy ones have 0.15 to 0.4 of it, and some lie between.", "The hybrid's gaps of these glasses can miss those of real films by about 2 eV either way. Silica's is 9.9 eV against a measured 8.9 (Afanas'ev and Stesmans, 2000), and MgO's barriers on GaN are 2.3 eV for holes and 0.1 for electrons, against a measured 1.2 and 2.8 (Supardan and colleagues, 2019)."], "why_null": "On GaN, this method put the conduction edge about 3 eV too low for MgO, and 1.5 eV too high for an oxide of Al and Ti, so it gives no barrier for electrons for insulators like those.", "against_photoemission": "This very pair wasn't compared. In the check's Al₀.₆₄Ti₀.₃₆O₁.₆₈ on GaN, the insulator's conduction edge over the channel's valence edge is 1.55 eV above one group's measured value, and the barrier for holes is 0.66 eV above one group's measured value. This design may miss by another amount.", "quench_ps": 13.8, "partly_crystallised": false, "strongest_bragg_peak_of_the_cations": 0.205, "barriers_ev": {"electrons": null, "holes": 1.14}, "r2scan_gap_at_one_k_point_ev": 2.296, "largest_force_left_ev_angstrom": 0.02, "structure_from_learned_potential": {"lattice_angstrom": [[9.567, 5.524, 0.0], [-9.567, 5.524, 0.0], [0.0, 0.0, 45.935]], "sites_fractional": [["Ga", 0.9983, 0.5, 0.6102], ["Ga", 0.1635, 0.8342, 0.61], ["Ga", 0.0002, 0.0062, 0.6107], ["Ga", 0.166, 0.3374, 0.61], ["Ga", 0.3288, 0.6663, 0.6102], ["Ga", 0.329, 0.1673, 0.6107], ["Ga", 0.498, 0.5062, 0.6093], ["Ga", 0.6667, 0.8319, 0.6119], ["Ga", 0.4945, 0.0051, 0.6123], ["Ga", 0.6678, 0.3375, 0.6111], ["Ga", 0.8325, 0.6686, 0.6097], ["Ga", 0.8301, 0.1661, 0.6112], ["N", 0.1624, 0.6676, 0.5963], ["N", 0.3303, 0.0018, 0.5961], ["N", 0.1656, 0.1705, 0.5961], ["N", 0.3299, 0.5022, 0.5953], ["N", 0.4987, 0.8369, 0.5993], ["N", 0.4985, 0.336, 0.5981], ["N", 0.668, 0.6699, 0.5956], ["N", 0.8304, 0.0005, 0.597], ["N", 0.6638, 0.167, 0.5974], ["N", 0.8331, 0.5011, 0.5964], ["N", 0.9986, 0.8384, 0.5971], ["N", 0.9961, 0.3314, 0.5965], ["Ga", 0.166, 0.6666, 0.5541], ["Ga", 0.3332, 0.0003, 0.5542], ["Ga", 0.1666, 0.1672, 0.5541], ["Ga", 0.3326, 0.5, 0.5537], ["Ga", 0.5003, 0.8343, 0.5554], ["Ga", 0.4998, 0.3335, 0.5548], ["Ga", 0.6672, 0.6676, 0.5539], ["Ga", 0.833, 0.0001, 0.5546], ["Ga", 0.6663, 0.1664, 0.5548], ["Ga", 0.8334, 0.4999, 0.5542], ["Ga", 0.0, 0.8344, 0.5544], ["Ga", 0.9994, 0.3326, 0.5543], ["N", 0.0, 0.5, 0.5403], ["N", 0.1667, 0.8333, 0.5403], ["N", 0.0, 0.0, 0.5403], ["N", 0.1667, 0.3333, 0.5403], ["N", 0.3333, 0.6667, 0.5403], ["N", 0.3333, 0.1667, 0.5403], ["N", 0.5, 0.5, 0.5403], ["N", 0.6667, 0.8333, 0.5403], ["N", 0.5, 0.0, 0.5403], ["N", 0.6667, 0.3333, 0.5403], ["N", 0.8333, 0.6667, 0.5403], ["N", 0.8333, 0.1667, 0.5403], ["Ga", 0.0, 0.5, 0.4977], ["Ga", 0.1667, 0.8333, 0.4977], ["Ga", 0.0, 0.0, 0.4977], ["Ga", 0.1667, 0.3333, 0.4977], ["Ga", 0.3333, 0.6667, 0.4977], ["Ga", 0.3333, 0.1667, 0.4977], ["Ga", 0.5, 0.5, 0.4977], ["Ga", 0.6667, 0.8333, 0.4977], ["Ga", 0.5, 0.0, 0.4977], ["Ga", 0.6667, 0.3333, 0.4977], ["Ga", 0.8333, 0.6667, 0.4977], ["Ga", 0.8333, 0.1667, 0.4977], ["N", 0.1667, 0.6667, 0.4838], ["N", 0.3333, 1.0, 0.4838], ["N", 0.1667, 0.1667, 0.4838], ["N", 0.3333, 0.5, 0.4838], ["N", 0.5, 0.8333, 0.4838], ["N", 0.5, 0.3333, 0.4838], ["N", 0.6667, 0.6667, 0.4838], ["N", 0.8333, 1.0, 0.4838], ["N", 0.6667, 0.1667, 0.4838], ["N", 0.8333, 0.5, 0.4838], ["N", 0.0, 0.8333, 0.4838], ["N", 1.0, 0.3333, 0.4838], ["Ga", 0.1667, 0.6667, 0.4412], ["Ga", 0.3333, 1.0, 0.4412], ["Ga", 0.1667, 0.1667, 0.4412], ["Ga", 0.3333, 0.5, 0.4412], ["Ga", 0.5, 0.8333, 0.4412], ["Ga", 0.5, 0.3333, 0.4412], ["Ga", 0.6667, 0.6667, 0.4412], ["Ga", 0.8333, 1.0, 0.4412], ["Ga", 0.6667, 0.1667, 0.4412], ["Ga", 0.8333, 0.5, 0.4412], ["Ga", 0.0, 0.8333, 0.4412], ["Ga", 1.0, 0.3333, 0.4412], ["N", 0.0, 0.5, 0.4273], ["N", 0.1667, 0.8333, 0.4273], ["N", 0.0, 0.0, 0.4273], ["N", 0.1667, 0.3333, 0.4273], ["N", 0.3333, 0.6667, 0.4273], ["N", 0.3333, 0.1667, 0.4273], ["N", 0.5, 0.5, 0.4273], ["N", 0.6667, 0.8333, 0.4273], ["N", 0.5, 0.0, 0.4273], ["N", 0.6667, 0.3333, 0.4273], ["N", 0.8333, 0.6667, 0.4273], ["N", 0.8333, 0.1667, 0.4273], ["Ga", 0.0, 0.5, 0.3846], ["Ga", 0.1667, 0.8333, 0.3846], ["Ga", 0.0, 0.0, 0.3846], ["Ga", 0.1667, 0.3333, 0.3846], ["Ga", 0.3333, 0.6667, 0.3846], ["Ga", 0.3333, 0.1667, 0.3846], ["Ga", 0.5, 0.5, 0.3846], ["Ga", 0.6667, 0.8333, 0.3846], ["Ga", 0.5, 0.0, 0.3846], ["Ga", 0.6667, 0.3333, 0.3846], ["Ga", 0.8333, 0.6667, 0.3846], ["Ga", 0.8333, 0.1667, 0.3846], ["N", 0.1667, 0.6667, 0.3707], ["N", 0.3333, 1.0, 0.3707], ["N", 0.1667, 0.1667, 0.3707], ["N", 0.3333, 0.5, 0.3707], ["N", 0.5, 0.8333, 0.3707], ["N", 0.5, 0.3333, 0.3707], ["N", 0.6667, 0.6667, 0.3707], ["N", 0.8333, 1.0, 0.3707], ["N", 0.6667, 0.1667, 0.3707], ["N", 0.8333, 0.5, 0.3707], ["N", 0.0, 0.8333, 0.3707], ["N", 1.0, 0.3333, 0.3707], ["H", 0.3333, 1.0, 0.3485], ["H", 0.1667, 0.1667, 0.3485], ["H", 0.3333, 0.5, 0.3485], ["H", 0.5, 0.8333, 0.3485], ["H", 0.6667, 0.6667, 0.3485], ["H", 0.6667, 0.1667, 0.3485], ["H", 0.8333, 0.5, 0.3485], ["H", 0.0, 0.8333, 0.3485], ["H", 1.0, 0.3333, 0.3485], ["Ga", 0.0012, 0.5053, 0.0006], ["Ga", 0.1669, 0.8336, 0.0005], ["Ga", 0.0057, 0.0066, 0.9985], ["Ga", 0.1653, 0.3342, 0.0003], ["Ga", 0.3318, 0.6617, 0.0001], ["Ga", 0.3377, 0.1713, 1.0], ["Ga", 0.4984, 0.4952, 0.0005], ["Ga", 0.6608, 0.8391, 0.9973], ["Ga", 0.496, 0.0003, 0.0035], ["Ga", 0.6699, 0.3383, 0.0033], ["Ga", 0.8379, 0.6731, 0.9977], ["Ga", 0.8296, 0.1684, 0.9999], ["N", 0.1704, 0.6689, 0.0144], ["N", 0.3297, 0.0019, 0.015], ["N", 0.1691, 0.1693, 0.0135], ["N", 0.3326, 0.4974, 0.0148], ["N", 0.4962, 0.8316, 0.0145], ["N", 0.5006, 0.3332, 0.0159], ["N", 0.6664, 0.6708, 0.0106], ["N", 0.8335, 0.0007, 0.012], ["N", 0.6655, 0.1683, 0.0152], ["N", 0.8366, 0.5084, 0.0146], ["N", 0.0016, 0.8388, 0.0136], ["N", 0.9974, 0.3347, 0.0131], ["Ga", 0.1678, 0.6673, 0.0566], ["Ga", 0.3322, 0.0002, 0.057], ["Ga", 0.1671, 0.1666, 0.0562], ["Ga", 0.3332, 0.4995, 0.0567], ["Ga", 0.4996, 0.8322, 0.0567], ["Ga", 0.4994, 0.3329, 0.0574], ["Ga", 0.667, 0.6675, 0.0551], ["Ga", 0.8333, 0.9994, 0.0555], ["Ga", 0.6669, 0.167, 0.0573], ["Ga", 0.8345, 0.5022, 0.0568], ["Ga", 0.0001, 0.834, 0.056], ["Ga", 0.9998, 0.3336, 0.0562], ["N", 0.0, 0.5, 0.0705], ["N", 0.1667, 0.8333, 0.0705], ["N", 0.0, 0.0, 0.0705], ["N", 0.1667, 0.3333, 0.0705], ["N", 0.3333, 0.6667, 0.0705], ["N", 0.3333, 0.1667, 0.0705], ["N", 0.5, 0.5, 0.0705], ["N", 0.6667, 0.8333, 0.0705], ["N", 0.5, 0.0, 0.0705], ["N", 0.6667, 0.3333, 0.0705], ["N", 0.8333, 0.6667, 0.0705], ["N", 0.8333, 0.1667, 0.0705], ["Ga", 0.0, 0.5, 0.1131], ["Ga", 0.1667, 0.8333, 0.1131], ["Ga", 0.0, 0.0, 0.1131], ["Ga", 0.1667, 0.3333, 0.1131], ["Ga", 0.3333, 0.6667, 0.1131], ["Ga", 0.3333, 0.1667, 0.1131], ["Ga", 0.5, 0.5, 0.1131], ["Ga", 0.6667, 0.8333, 0.1131], ["Ga", 0.5, 0.0, 0.1131], ["Ga", 0.6667, 0.3333, 0.1131], ["Ga", 0.8333, 0.6667, 0.1131], ["Ga", 0.8333, 0.1667, 0.1131], ["N", 0.1667, 0.6667, 0.127], ["N", 0.3333, 1.0, 0.127], ["N", 0.1667, 0.1667, 0.127], ["N", 0.3333, 0.5, 0.127], ["N", 0.5, 0.8333, 0.127], ["N", 0.5, 0.3333, 0.127], ["N", 0.6667, 0.6667, 0.127], ["N", 0.8333, 1.0, 0.127], ["N", 0.6667, 0.1667, 0.127], ["N", 0.8333, 0.5, 0.127], ["N", 0.0, 0.8333, 0.127], ["N", 1.0, 0.3333, 0.127], ["Ga", 0.1667, 0.6667, 0.1696], ["Ga", 0.3333, 1.0, 0.1696], ["Ga", 0.1667, 0.1667, 0.1696], ["Ga", 0.3333, 0.5, 0.1696], ["Ga", 0.5, 0.8333, 0.1696], ["Ga", 0.5, 0.3333, 0.1696], ["Ga", 0.6667, 0.6667, 0.1696], ["Ga", 0.8333, 1.0, 0.1696], ["Ga", 0.6667, 0.1667, 0.1696], ["Ga", 0.8333, 0.5, 0.1696], ["Ga", 0.0, 0.8333, 0.1696], ["Ga", 1.0, 0.3333, 0.1696], ["N", 0.0, 0.5, 0.1836], ["N", 0.1667, 0.8333, 0.1836], ["N", 0.0, 0.0, 0.1836], ["N", 0.1667, 0.3333, 0.1836], ["N", 0.3333, 0.6667, 0.1836], ["N", 0.3333, 0.1667, 0.1836], ["N", 0.5, 0.5, 0.1836], ["N", 0.6667, 0.8333, 0.1836], ["N", 0.5, 0.0, 0.1836], ["N", 0.6667, 0.3333, 0.1836], ["N", 0.8333, 0.6667, 0.1836], ["N", 0.8333, 0.1667, 0.1836], ["Ga", 0.0, 0.5, 0.2262], ["Ga", 0.1667, 0.8333, 0.2262], ["Ga", 0.0, 0.0, 0.2262], ["Ga", 0.1667, 0.3333, 0.2262], ["Ga", 0.3333, 0.6667, 0.2262], ["Ga", 0.3333, 0.1667, 0.2262], ["Ga", 0.5, 0.5, 0.2262], ["Ga", 0.6667, 0.8333, 0.2262], ["Ga", 0.5, 0.0, 0.2262], ["Ga", 0.6667, 0.3333, 0.2262], ["Ga", 0.8333, 0.6667, 0.2262], ["Ga", 0.8333, 0.1667, 0.2262], ["N", 0.1667, 0.6667, 0.2401], ["N", 0.3333, 1.0, 0.2401], ["N", 0.1667, 0.1667, 0.2401], ["N", 0.3333, 0.5, 0.2401], ["N", 0.5, 0.8333, 0.2401], ["N", 0.5, 0.3333, 0.2401], ["N", 0.6667, 0.6667, 0.2401], ["N", 0.8333, 1.0, 0.2401], ["N", 0.6667, 0.1667, 0.2401], ["N", 0.8333, 0.5, 0.2401], ["N", 0.0, 0.8333, 0.2401], ["N", 1.0, 0.3333, 0.2401], ["H", 0.3333, 1.0, 0.2623], ["H", 0.1667, 0.1667, 0.2623], ["H", 0.3333, 0.5, 0.2623], ["H", 0.5, 0.8333, 0.2623], ["H", 0.6667, 0.6667, 0.2623], ["H", 0.6667, 0.1667, 0.2623], ["H", 0.8333, 0.5, 0.2623], ["H", 0.0, 0.8333, 0.2623], ["H", 1.0, 0.3333, 0.2623], ["O", 0.1165, 0.72, 0.7469], ["O", 0.6687, 0.8101, 0.7584], ["Al", 0.8349, 0.0037, 0.6669], ["O", 0.6977, 0.8457, 0.652], ["Al", 0.9254, 0.8737, 0.9369], ["Al", 0.4768, 0.7456, 0.9369], ["O", 0.001, 0.1139, 0.9035], ["O", 0.7873, 0.1558, 0.9606], ["O", 0.8394, 0.657, 0.6489], ["O", 0.8185, 0.1489, 0.6526], ["Ti", 0.5674, 0.16, 0.7332], ["Ti", 0.5398, 0.3304, 0.9402], ["O", 0.2092, 0.2623, 0.7022], ["Al", 0.1118, 0.1979, 0.9327], ["Ti", 0.5719, 0.8627, 0.7375], ["O", 0.7861, 0.8594, 0.9168], ["Al", 0.3251, 0.6233, 0.7774], ["Ti", 0.6386, 0.0497, 0.9396], ["O", 0.6582, 0.2974, 0.7584], ["Al", 0.7458, 0.4842, 0.8847], ["O", 0.4919, 0.038, 0.8654], ["Ti", 0.9912, 0.94, 0.7206], ["Ti", 0.8601, 0.3204, 0.6761], ["O", 0.6352, 0.5263, 0.8606], ["Ti", 0.695, 0.2911, 0.797], ["Ti", 0.1685, 0.727, 0.823], ["O", 0.8643, 0.5608, 0.7531], ["O", 0.2863, 0.6398, 0.6492], ["O", 0.8669, 0.0978, 0.8535], ["Al", 0.3444, 0.0556, 0.7917], ["Al", 0.0841, 0.1039, 0.7857], ["O", 0.0254, 0.033, 0.9569], ["O", 0.1706, 0.5823, 0.7972], ["O", 0.4674, 0.042, 0.6514], ["O", 0.1835, 0.2602, 0.8541], ["O", 0.1815, 0.8473, 0.9601], ["O", 0.0278, 0.7284, 0.8052], ["Ti", 0.7783, 0.9453, 0.885], ["Al", 0.3392, 0.4656, 0.9425], ["O", 0.2759, 0.3324, 0.9136], ["O", 0.1761, 0.3409, 0.6506], ["O", 0.607, 0.0363, 0.7484], ["Al", 0.9845, 0.7206, 0.7682], ["O", 0.5033, 0.5671, 0.6461], ["Ti", 0.0438, 0.3859, 0.7871], ["O", 0.7072, 0.0586, 0.9004], ["O", 0.5206, 0.142, 0.8089], ["O", 0.6366, 0.7736, 0.8702], ["O", 0.6827, 0.3326, 0.6508], ["O", 0.002, 0.0487, 0.6507], ["O", 0.6512, 0.6124, 0.6967], ["O", 0.6217, 0.8672, 0.9583], ["O", 0.085, 0.5743, 0.8486], ["O", 0.9455, 0.7717, 0.7043], ["O", 0.2936, 0.1513, 0.6504], ["Ti", 0.4891, 0.7128, 0.84], ["Ti", 0.3, 0.419, 0.7248], ["Al", 0.5543, 0.5841, 0.8866], ["O", 0.9589, 0.9383, 0.8624], ["Ti", 0.3357, 0.877, 0.8875], ["O", 0.8961, 0.0122, 0.7955], ["Ti", 0.8143, 0.6192, 0.6859], ["O", 0.3596, 0.1639, 0.9591], ["Al", 0.1663, 0.1849, 0.6667], ["O", 0.9333, 0.8436, 0.7598], ["O", 0.8957, 0.535, 0.9099], ["O", 0.1212, 0.0942, 0.7476], ["O", 0.1147, 0.4231, 0.8929], ["O", 0.3648, 0.5508, 0.6966], ["Al", 0.2478, 0.3942, 0.8783], ["O", 0.6844, 0.1983, 0.6986], ["O", 0.7389, 0.451, 0.8122], ["Ti", 0.0377, 0.5243, 0.8852], ["O", 0.1639, 0.0225, 0.6977], ["O", 0.0974, 0.2666, 0.7937], ["O", 0.2384, 0.469, 0.7568], ["O", 0.3786, 0.7851, 0.8481], ["Al", 0.7555, 0.5966, 0.8313], ["O", 0.8802, 0.9916, 0.7036], ["Ti", 0.0239, 0.6735, 0.9362], ["O", 0.0169, 0.8305, 0.9115], ["Ti", 0.018, 0.8207, 0.8719], ["O", 0.5683, 0.8286, 0.7], ["O", 0.8862, 0.7225, 0.9585], ["O", 0.4758, 0.9985, 0.9634], ["Ti", 0.2966, 0.1647, 0.7271], ["O", 0.3794, 0.0905, 0.7534], ["O", 0.3809, 0.75, 0.7491], ["Al", 0.0319, 0.1253, 0.8654], ["O", 0.4456, 0.1784, 0.7002], ["O", 0.6751, 0.3766, 0.9643], ["O", 0.449, 0.653, 0.8038], ["O", 0.1691, 0.3324, 0.9601], ["O", 0.3309, 0.8983, 0.703], ["O", 0.2047, 0.0713, 0.8018], ["Ti", 0.1705, 0.5015, 0.6717], ["O", 0.3275, 0.8945, 0.8052], ["Al", 0.33, 0.9989, 0.9463], ["Ti", 0.5484, 0.6711, 0.6779], ["O", 0.1731, 0.8438, 0.6499], ["O", 0.8548, 0.4778, 0.6975], ["O", 0.608, 0.4613, 0.9106], ["O", 0.8424, 0.25, 0.8044], ["O", 0.1504, 0.5961, 0.7048], ["O", 0.0012, 0.4643, 0.6499], ["O", 0.0179, 0.5545, 0.9622], ["O", 0.5792, 0.1806, 0.9218], ["O", 0.1851, 0.8513, 0.857], ["Al", 0.6366, 0.167, 0.8857], ["O", 0.464, 0.4385, 0.9619], ["O", 0.9647, 0.383, 0.7532], ["O", 0.4005, 0.5447, 0.864], ["O", 0.3993, 0.3455, 0.74], ["O", 0.7496, 0.7216, 0.8112], ["O", 0.4731, 0.606, 0.9184], ["Al", 0.7982, 0.8353, 0.7829], ["O", 0.9982, 0.3363, 0.6956], ["O", 0.4508, 0.857, 0.9142], ["O", 0.1599, 0.6921, 0.9052], ["O", 0.3456, 0.6241, 0.9608], ["O", 0.7449, 0.3328, 0.8727], ["O", 0.3025, 0.9883, 0.9088], ["Al", 0.2557, 0.7516, 0.7243], ["Ti", 0.2854, 0.9758, 0.6735], ["Al", 0.565, 0.195, 0.6722], ["O", 0.6264, 0.9507, 0.8215], ["Al", 0.8066, 0.0774, 0.8175], ["O", 0.8843, 0.6441, 0.8611], ["Ti", 0.9722, 0.523, 0.7306], ["Al", 0.4827, 0.974, 0.8287]]}, "structure_after_r2scan": {"lattice_angstrom": [[9.567, 5.524, 0.0], [-9.567, 5.524, 0.0], [0.0, 0.0, 45.935]], "sites_fractional": [["Ga", 0.9986, 0.4971, 0.6105], ["Ga", 0.1643, 0.8321, 0.6102], ["Ga", 0.0011, 0.0039, 0.6105], ["Ga", 0.1674, 0.3356, 0.6096], ["Ga", 0.3295, 0.6641, 0.6104], ["Ga", 0.3298, 0.1641, 0.611], ["Ga", 0.499, 0.5033, 0.6093], ["Ga", 0.6677, 0.8296, 0.612], ["Ga", 0.4955, 0.0028, 0.6121], ["Ga", 0.6686, 0.3348, 0.6114], ["Ga", 0.8328, 0.6658, 0.61], ["Ga", 0.8305, 0.1628, 0.6112], ["N", 0.163, 0.665, 0.5966], ["N", 0.3309, 0.9994, 0.5962], ["N", 0.1667, 0.1685, 0.5962], ["N", 0.3314, 0.5008, 0.5954], ["N", 0.4996, 0.8347, 0.5993], ["N", 0.4993, 0.3331, 0.5982], ["N", 0.6687, 0.6677, 0.5958], ["N", 0.8315, 0.9982, 0.597], ["N", 0.665, 0.165, 0.5974], ["N", 0.8339, 0.4989, 0.5967], ["N", 0.9992, 0.8359, 0.5973], ["N", 0.9968, 0.3291, 0.5967], ["Ga", 0.166, 0.6663, 0.5543], ["Ga", 0.3333, 0.0001, 0.5543], ["Ga", 0.1668, 0.167, 0.5541], ["Ga", 0.3329, 0.5, 0.5537], ["Ga", 0.5003, 0.834, 0.5554], ["Ga", 0.4999, 0.3331, 0.5549], ["Ga", 0.6674, 0.6674, 0.554], ["Ga", 0.833, 0.9998, 0.5546], ["Ga", 0.6665, 0.1662, 0.5548], ["Ga", 0.8335, 0.4997, 0.5544], ["Ga", 1.0, 0.834, 0.5545], ["Ga", 0.9994, 0.3324, 0.5544], ["N", 0.0, 0.5, 0.5403], ["N", 0.1667, 0.8333, 0.5403], ["N", 0.0, 0.0, 0.5403], ["N", 0.1667, 0.3333, 0.5403], ["N", 0.3333, 0.6667, 0.5403], ["N", 0.3333, 0.1667, 0.5403], ["N", 0.5, 0.5, 0.5403], ["N", 0.6667, 0.8333, 0.5403], ["N", 0.5, 0.0, 0.5403], ["N", 0.6667, 0.3333, 0.5403], ["N", 0.8333, 0.6667, 0.5403], ["N", 0.8333, 0.1667, 0.5403], ["Ga", 0.0, 0.5, 0.4977], ["Ga", 0.1667, 0.8333, 0.4977], ["Ga", 0.0, 0.0, 0.4977], ["Ga", 0.1667, 0.3333, 0.4977], ["Ga", 0.3333, 0.6667, 0.4977], ["Ga", 0.3333, 0.1667, 0.4977], ["Ga", 0.5, 0.5, 0.4977], ["Ga", 0.6667, 0.8333, 0.4977], ["Ga", 0.5, 0.0, 0.4977], ["Ga", 0.6667, 0.3333, 0.4977], ["Ga", 0.8333, 0.6667, 0.4977], ["Ga", 0.8333, 0.1667, 0.4977], ["N", 0.1667, 0.6667, 0.4838], ["N", 0.3333, 1.0, 0.4838], ["N", 0.1667, 0.1667, 0.4838], ["N", 0.3333, 0.5, 0.4838], ["N", 0.5, 0.8333, 0.4838], ["N", 0.5, 0.3333, 0.4838], ["N", 0.6667, 0.6667, 0.4838], ["N", 0.8333, 1.0, 0.4838], ["N", 0.6667, 0.1667, 0.4838], ["N", 0.8333, 0.5, 0.4838], ["N", 0.0, 0.8333, 0.4838], ["N", 1.0, 0.3333, 0.4838], ["Ga", 0.1667, 0.6667, 0.4412], ["Ga", 0.3333, 1.0, 0.4412], ["Ga", 0.1667, 0.1667, 0.4412], ["Ga", 0.3333, 0.5, 0.4412], ["Ga", 0.5, 0.8333, 0.4412], ["Ga", 0.5, 0.3333, 0.4412], ["Ga", 0.6667, 0.6667, 0.4412], ["Ga", 0.8333, 1.0, 0.4412], ["Ga", 0.6667, 0.1667, 0.4412], ["Ga", 0.8333, 0.5, 0.4412], ["Ga", 0.0, 0.8333, 0.4412], ["Ga", 1.0, 0.3333, 0.4412], ["N", 0.0, 0.5, 0.4273], ["N", 0.1667, 0.8333, 0.4273], ["N", 0.0, 0.0, 0.4273], ["N", 0.1667, 0.3333, 0.4273], ["N", 0.3333, 0.6667, 0.4273], ["N", 0.3333, 0.1667, 0.4273], ["N", 0.5, 0.5, 0.4273], ["N", 0.6667, 0.8333, 0.4273], ["N", 0.5, 0.0, 0.4273], ["N", 0.6667, 0.3333, 0.4273], ["N", 0.8333, 0.6667, 0.4273], ["N", 0.8333, 0.1667, 0.4273], ["Ga", 0.0, 0.5, 0.3846], ["Ga", 0.1667, 0.8333, 0.3846], ["Ga", 0.0, 0.0, 0.3846], ["Ga", 0.1667, 0.3333, 0.3846], ["Ga", 0.3333, 0.6667, 0.3846], ["Ga", 0.3333, 0.1667, 0.3846], ["Ga", 0.5, 0.5, 0.3846], ["Ga", 0.6667, 0.8333, 0.3846], ["Ga", 0.5, 0.0, 0.3846], ["Ga", 0.6667, 0.3333, 0.3846], ["Ga", 0.8333, 0.6667, 0.3846], ["Ga", 0.8333, 0.1667, 0.3846], ["N", 0.1667, 0.6667, 0.3707], ["N", 0.3333, 1.0, 0.3707], ["N", 0.1667, 0.1667, 0.3707], ["N", 0.3333, 0.5, 0.3707], ["N", 0.5, 0.8333, 0.3707], ["N", 0.5, 0.3333, 0.3707], ["N", 0.6667, 0.6667, 0.3707], ["N", 0.8333, 1.0, 0.3707], ["N", 0.6667, 0.1667, 0.3707], ["N", 0.8333, 0.5, 0.3707], ["N", 0.0, 0.8333, 0.3707], ["N", 1.0, 0.3333, 0.3707], ["H", 0.3333, 1.0, 0.3485], ["H", 0.1667, 0.1667, 0.3485], ["H", 0.3333, 0.5, 0.3485], ["H", 0.5, 0.8333, 0.3485], ["H", 0.6667, 0.6667, 0.3485], ["H", 0.6667, 0.1667, 0.3485], ["H", 0.8333, 0.5, 0.3485], ["H", 0.0, 0.8333, 0.3485], ["H", 1.0, 0.3333, 0.3485], ["Ga", 0.0027, 0.504, 0.0007], ["Ga", 0.1686, 0.8324, 0.0005], ["Ga", 0.0077, 0.0054, 0.9986], ["Ga", 0.167, 0.3329, 0.9999], ["Ga", 0.3341, 0.6603, 0.9998], ["Ga", 0.3391, 0.1699, 0.9998], ["Ga", 0.4998, 0.4937, 0.0005], ["Ga", 0.6626, 0.8377, 0.9976], ["Ga", 0.4974, 0.999, 0.0034], ["Ga", 0.671, 0.3369, 0.0032], ["Ga", 0.8397, 0.6721, 0.9977], ["Ga", 0.8306, 0.1669, 0.9997], ["N", 0.1725, 0.668, 0.0143], ["N", 0.3314, 0.0011, 0.015], ["N", 0.1709, 0.1687, 0.0135], ["N", 0.3338, 0.4958, 0.0147], ["N", 0.4977, 0.8305, 0.0145], ["N", 0.502, 0.3317, 0.0158], ["N", 0.668, 0.6695, 0.0108], ["N", 0.8355, 0.9999, 0.012], ["N", 0.6668, 0.167, 0.0152], ["N", 0.838, 0.5074, 0.0145], ["N", 0.0034, 0.8377, 0.0136], ["N", 0.9991, 0.3334, 0.0129], ["Ga", 0.1682, 0.6674, 0.0565], ["Ga", 0.3324, 0.0003, 0.0569], ["Ga", 0.1674, 0.1668, 0.0562], ["Ga", 0.3333, 0.4994, 0.0566], ["Ga", 0.4995, 0.832, 0.0567], ["Ga", 0.4994, 0.3327, 0.0573], ["Ga", 0.6673, 0.6674, 0.0551], ["Ga", 0.8336, 0.9995, 0.0555], ["Ga", 0.667, 0.1668, 0.0572], ["Ga", 0.8346, 0.5022, 0.0567], ["Ga", 0.0004, 0.8341, 0.056], ["Ga", 1.0, 0.3334, 0.0561], ["N", 0.0, 0.5, 0.0705], ["N", 0.1667, 0.8333, 0.0705], ["N", 0.0, 0.0, 0.0705], ["N", 0.1667, 0.3333, 0.0705], ["N", 0.3333, 0.6667, 0.0705], ["N", 0.3333, 0.1667, 0.0705], ["N", 0.5, 0.5, 0.0705], ["N", 0.6667, 0.8333, 0.0705], ["N", 0.5, 0.0, 0.0705], ["N", 0.6667, 0.3333, 0.0705], ["N", 0.8333, 0.6667, 0.0705], ["N", 0.8333, 0.1667, 0.0705], ["Ga", 0.0, 0.5, 0.1131], ["Ga", 0.1667, 0.8333, 0.1131], ["Ga", 0.0, 0.0, 0.1131], ["Ga", 0.1667, 0.3333, 0.1131], ["Ga", 0.3333, 0.6667, 0.1131], ["Ga", 0.3333, 0.1667, 0.1131], ["Ga", 0.5, 0.5, 0.1131], ["Ga", 0.6667, 0.8333, 0.1131], ["Ga", 0.5, 0.0, 0.1131], ["Ga", 0.6667, 0.3333, 0.1131], ["Ga", 0.8333, 0.6667, 0.1131], ["Ga", 0.8333, 0.1667, 0.1131], ["N", 0.1667, 0.6667, 0.127], ["N", 0.3333, 1.0, 0.127], ["N", 0.1667, 0.1667, 0.127], ["N", 0.3333, 0.5, 0.127], ["N", 0.5, 0.8333, 0.127], ["N", 0.5, 0.3333, 0.127], ["N", 0.6667, 0.6667, 0.127], ["N", 0.8333, 1.0, 0.127], ["N", 0.6667, 0.1667, 0.127], ["N", 0.8333, 0.5, 0.127], ["N", 0.0, 0.8333, 0.127], ["N", 1.0, 0.3333, 0.127], ["Ga", 0.1667, 0.6667, 0.1696], ["Ga", 0.3333, 1.0, 0.1696], ["Ga", 0.1667, 0.1667, 0.1696], ["Ga", 0.3333, 0.5, 0.1696], ["Ga", 0.5, 0.8333, 0.1696], ["Ga", 0.5, 0.3333, 0.1696], ["Ga", 0.6667, 0.6667, 0.1696], ["Ga", 0.8333, 1.0, 0.1696], ["Ga", 0.6667, 0.1667, 0.1696], ["Ga", 0.8333, 0.5, 0.1696], ["Ga", 0.0, 0.8333, 0.1696], ["Ga", 1.0, 0.3333, 0.1696], ["N", 0.0, 0.5, 0.1836], ["N", 0.1667, 0.8333, 0.1836], ["N", 0.0, 0.0, 0.1836], ["N", 0.1667, 0.3333, 0.1836], ["N", 0.3333, 0.6667, 0.1836], ["N", 0.3333, 0.1667, 0.1836], ["N", 0.5, 0.5, 0.1836], ["N", 0.6667, 0.8333, 0.1836], ["N", 0.5, 0.0, 0.1836], ["N", 0.6667, 0.3333, 0.1836], ["N", 0.8333, 0.6667, 0.1836], ["N", 0.8333, 0.1667, 0.1836], ["Ga", 0.0, 0.5, 0.2262], ["Ga", 0.1667, 0.8333, 0.2262], ["Ga", 0.0, 0.0, 0.2262], ["Ga", 0.1667, 0.3333, 0.2262], ["Ga", 0.3333, 0.6667, 0.2262], ["Ga", 0.3333, 0.1667, 0.2262], ["Ga", 0.5, 0.5, 0.2262], ["Ga", 0.6667, 0.8333, 0.2262], ["Ga", 0.5, 0.0, 0.2262], ["Ga", 0.6667, 0.3333, 0.2262], ["Ga", 0.8333, 0.6667, 0.2262], ["Ga", 0.8333, 0.1667, 0.2262], ["N", 0.1667, 0.6667, 0.2401], ["N", 0.3333, 1.0, 0.2401], ["N", 0.1667, 0.1667, 0.2401], ["N", 0.3333, 0.5, 0.2401], ["N", 0.5, 0.8333, 0.2401], ["N", 0.5, 0.3333, 0.2401], ["N", 0.6667, 0.6667, 0.2401], ["N", 0.8333, 1.0, 0.2401], ["N", 0.6667, 0.1667, 0.2401], ["N", 0.8333, 0.5, 0.2401], ["N", 0.0, 0.8333, 0.2401], ["N", 1.0, 0.3333, 0.2401], ["H", 0.3333, 1.0, 0.2623], ["H", 0.1667, 0.1667, 0.2623], ["H", 0.3333, 0.5, 0.2623], ["H", 0.5, 0.8333, 0.2623], ["H", 0.6667, 0.6667, 0.2623], ["H", 0.6667, 0.1667, 0.2623], ["H", 0.8333, 0.5, 0.2623], ["H", 0.0, 0.8333, 0.2623], ["H", 1.0, 0.3333, 0.2623], ["O", 0.1206, 0.7125, 0.7473], ["O", 0.6702, 0.7949, 0.7583], ["Al", 0.837, 0.9959, 0.6671], ["O", 0.6996, 0.8385, 0.652], ["Al", 0.9305, 0.8706, 0.9367], ["Al", 0.4827, 0.7401, 0.9369], ["O", 0.0099, 0.1092, 0.9039], ["O", 0.7879, 0.1511, 0.9606], ["O", 0.8409, 0.6509, 0.6492], ["O", 0.8194, 0.1414, 0.6526], ["Ti", 0.568, 0.1457, 0.7333], ["Ti", 0.542, 0.3254, 0.94], ["O", 0.2081, 0.2476, 0.7019], ["Al", 0.1219, 0.1922, 0.9329], ["Ti", 0.5717, 0.8475, 0.7379], ["O", 0.79, 0.8574, 0.9173], ["Al", 0.3243, 0.6099, 0.7779], ["Ti", 0.64, 0.0432, 0.9397], ["O", 0.66, 0.2842, 0.7583], ["Al", 0.7524, 0.476, 0.8847], ["O", 0.4926, 0.0282, 0.8655], ["Ti", 0.9927, 0.9264, 0.721], ["Ti", 0.8621, 0.3116, 0.6763], ["O", 0.6366, 0.5129, 0.8608], ["Ti", 0.6966, 0.2771, 0.7969], ["Ti", 0.1721, 0.7132, 0.8238], ["O", 0.8702, 0.5499, 0.7551], ["O", 0.2918, 0.635, 0.6497], ["O", 0.8728, 0.0896, 0.854], ["Al", 0.3461, 0.0406, 0.7918], ["Al", 0.0832, 0.0858, 0.7861], ["O", 0.0316, 0.0288, 0.9571], ["O", 0.1696, 0.567, 0.7978], ["O", 0.4691, 0.0366, 0.6514], ["O", 0.189, 0.2532, 0.8545], ["O", 0.1835, 0.8443, 0.9601], ["O", 0.0325, 0.7172, 0.8064], ["Ti", 0.7811, 0.9397, 0.8851], ["Al", 0.3443, 0.4608, 0.9422], ["O", 0.2888, 0.3227, 0.9141], ["O", 0.1796, 0.3384, 0.6502], ["O", 0.6077, 0.0218, 0.7484], ["Al", 0.9909, 0.7118, 0.7694], ["O", 0.5059, 0.5544, 0.6467], ["Ti", 0.0468, 0.3709, 0.7864], ["O", 0.7091, 0.0532, 0.9005], ["O", 0.5222, 0.1277, 0.8089], ["O", 0.6441, 0.7657, 0.8707], ["O", 0.6851, 0.3264, 0.6512], ["O", 0.0045, 0.0446, 0.6507], ["O", 0.6548, 0.6031, 0.6974], ["O", 0.6252, 0.8634, 0.9585], ["O", 0.0893, 0.5636, 0.8504], ["O", 0.9485, 0.7569, 0.7054], ["O", 0.2935, 0.1442, 0.6507], ["Ti", 0.4952, 0.7048, 0.8402], ["Ti", 0.297, 0.4041, 0.7248], ["Al", 0.5621, 0.577, 0.8869], ["O", 0.9669, 0.9319, 0.8622], ["Ti", 0.3388, 0.8709, 0.8879], ["O", 0.8957, 0.9965, 0.7961], ["Ti", 0.8161, 0.609, 0.6861], ["O", 0.3606, 0.1596, 0.9591], ["Al", 0.1685, 0.1829, 0.6657], ["O", 0.9366, 0.8318, 0.7607], ["O", 0.9048, 0.5281, 0.9096], ["O", 0.1218, 0.0819, 0.7479], ["O", 0.1346, 0.4221, 0.8954], ["O", 0.3671, 0.5374, 0.6971], ["Al", 0.2589, 0.3858, 0.879], ["O", 0.6859, 0.1894, 0.6988], ["O", 0.7414, 0.4372, 0.8122], ["Ti", 0.0533, 0.5202, 0.8874], ["O", 0.1664, 0.0058, 0.6993], ["O", 0.097, 0.2492, 0.7937], ["O", 0.2382, 0.455, 0.7577], ["O", 0.3835, 0.7748, 0.8491], ["Al", 0.7537, 0.581, 0.8313], ["O", 0.8826, 0.9784, 0.7035], ["Ti", 0.0271, 0.6697, 0.9366], ["O", 0.0172, 0.8213, 0.9114], ["Ti", 0.0203, 0.8099, 0.8716], ["O", 0.5687, 0.8161, 0.7003], ["O", 0.8891, 0.7186, 0.9585], ["O", 0.4777, 0.9945, 0.9634], ["Ti", 0.296, 0.1506, 0.7275], ["O", 0.3803, 0.077, 0.7535], ["O", 0.3808, 0.7355, 0.7494], ["Al", 0.0383, 0.1176, 0.8659], ["O", 0.446, 0.1664, 0.7004], ["O", 0.6761, 0.3668, 0.964], ["O", 0.4495, 0.6443, 0.8042], ["O", 0.1745, 0.3285, 0.9596], ["O", 0.3357, 0.8867, 0.7028], ["O", 0.2046, 0.0532, 0.8018], ["Ti", 0.1718, 0.4963, 0.6716], ["O", 0.3307, 0.8802, 0.8056], ["Al", 0.3327, 0.9954, 0.9462], ["Ti", 0.5504, 0.6596, 0.6782], ["O", 0.1748, 0.8377, 0.65], ["O", 0.8574, 0.4683, 0.6983], ["O", 0.619, 0.4617, 0.9113], ["O", 0.8425, 0.2345, 0.8038], ["O", 0.152, 0.5858, 0.7054], ["O", 0.0032, 0.4597, 0.6502], ["O", 0.0204, 0.5493, 0.9623], ["O", 0.5782, 0.1741, 0.9217], ["O", 0.189, 0.8393, 0.8577], ["Al", 0.6351, 0.1587, 0.8859], ["O", 0.4689, 0.4352, 0.9621], ["O", 0.9672, 0.3695, 0.7525], ["O", 0.4088, 0.5367, 0.8642], ["O", 0.3985, 0.3337, 0.7398], ["O", 0.7466, 0.7058, 0.8114], ["O", 0.4784, 0.6004, 0.9184], ["Al", 0.7981, 0.8203, 0.7832], ["O", 0.0013, 0.3254, 0.695], ["O", 0.4557, 0.8519, 0.9146], ["O", 0.1679, 0.6891, 0.9066], ["O", 0.3513, 0.6203, 0.9608], ["O", 0.7434, 0.322, 0.8726], ["O", 0.3052, 0.983, 0.9087], ["Al", 0.2583, 0.7418, 0.7245], ["Ti", 0.2882, 0.9669, 0.674], ["Al", 0.5672, 0.188, 0.6725], ["O", 0.6299, 0.9387, 0.8228], ["Al", 0.8097, 0.0656, 0.8179], ["O", 0.8855, 0.6352, 0.8606], ["Ti", 0.9741, 0.5136, 0.7314], ["Al", 0.4853, 0.9619, 0.8292]]}, "definitions": "The barrier for holes is the channel's valence edge less the insulator's, and that for electrons is the insulator's conduction edge less the channel's. By our own rule, the glass's valence edge passes over one filled level for every 20 anions, which in oxides usually puts it 0.2 to 0.7 eV under the highest, and with nitrogen can put it further. Its conduction edge passes over up to as many empty levels that are spread over fewer than ten atoms.", "run_times": ["r²SCAN and HSE06 on the channel's crystal (4 atoms): 11 s on 16 vCPUs (Intel Xeon).", "melt, quench and vibrations of the glass with PET-MAD, 6 runs (110 atoms): 818 to 1,363 s each on 4 vCPUs (Intel Xeon).", "r²SCAN relaxation of the glass in the DFT code, 6 runs (110 atoms): 114 to 442 s each on 16 vCPUs (AMD EPYC, Intel Xeon).", "levels of the glass in the DFT code, once with HSE06 and twice with dielectric-dependent PBE0, 6 runs (110 atoms): 258 to 387 s each on 16 vCPUs (AMD EPYC, Intel Xeon).", "melt and quench of the insulator on the channel with PET-MAD, 10 runs (298 atoms): 894 to 2,779 s each on 16 vCPUs (AMD EPYC, Intel Xeon).", "r²SCAN relaxation of the stack in the DFT code, 10 runs (388 atoms): 297 to 1,218 s each on 16 vCPUs (AMD EPYC, Intel Xeon)."]}